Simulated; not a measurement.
{"formula": "Li2MoCl6", "space_group": "R-3", "property": "magnetic ground state among collinear orders", "method": {"name": "r²SCAN+U+rVV10 (U = 2.7 eV on Mo)", "program": "dft", "known_error": "On oxides and halides with a U in our tests, it told rightly whether a magnet has a net moment or is an antiferromagnet in 158 of 184, missed measured ordered moments by 0.3 μB on average, and gave an order to 10 of 11 that really have none. Its competing phases and elements may have used any of our builds. Put on one zero, their energies agreed within 0.13 meV per atom in nine of ten, but about one magnetic run in fifty ended in another state."}, "notes": ["The moments are spins alone, and a site's is that within a sphere whose radius is about 0.4 of its atom's shortest bond. That holds only a third to three quarters of a 4d or 5d ion's spin."], "caution": "Some of these results are doubtful; see the notes after them.", "values": {"magnetic_order": "ferromagnetic", "kind_of_order_is_decided_in_this_method": true, "net_moment_μB_per_formula_unit": 2.0, "magnetisation_T": 0.12, "site_moments_μB": {"Mo": 1.46}, "list_of_orders": [{"order": "parallel spins", "energy_meV_per_magnetic_atom": 0}, {"order": "spins opposed in 2/3 of the Mo–Mo pairs at 6.22 Å and 1/3 at 6.77 Å", "energy_meV_per_magnetic_atom": 0.6}, {"order": "spins opposed in none of the Mo–Mo pairs at 6.22 Å and half at 6.77 Å", "energy_meV_per_magnetic_atom": 1.1}, {"order": "spins opposed in 2/3 of the Mo–Mo pairs at 6.22 Å and 2/3 at 6.77 Å", "energy_meV_per_magnetic_atom": 1.3}]}, "structure": {"cell": {"a": 6.225, "c": 17.212}, "sites": [["Li", "6c", 0, 0, 0.3326], ["Mo", "3a", 0, 0, 0], ["Cl", "18f", -0.002, 0.3162, 0.9206]], "relaxed_in": "r²SCAN+U+rVV10 (U = 2.7 eV on Mo)", "starting_structure": "a calculated one, made by putting other elements into a structure from the Materials Project or the Crystallography Open Database and relaxing it with the learned potential PET-OMat"}, "ground_state": {"method": "r²SCAN+U+rVV10", "program": "dft", "energy_above_hull_meV_per_atom": 0}, "notes_on_the_results": {"notes": ["By their coarse meshes of k-points, the list's energies can be several meV off.", "This is the lowest state found from ten collinear starts. The list's distances and energies, per Mo, are from rougher runs with fewer k-points, on the structure relaxed from parallel spins. With the full k-points, and relaxed only where that promised a gain, the best other state lies 0.6 meV per Mo higher. The list leaves out further states, from +2.2 up.", "The electrons with a U may settle in several states, and this is the lowest that a search found in this cell.", "The gap in r²SCAN+U+rVV10 may be too narrow, but a U on Mo or W can also open a gap in a crystal that is really a metal."]}}